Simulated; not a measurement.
{"formula": "Ag5BiF8", "space_group": "I-4", "property": "relaxed structure and formation energy", "method": {"name": "r²SCAN", "program": "dft", "known_error": "On oxides and halides in our tests, it missed measured formation enthalpies by 0.07 eV per atom and volumes by 1% on average. Its competing phases and elements may have used any of our builds. Put on one zero, their energies agreed within 0.13 meV per atom in nine of ten, but about one magnetic run in fifty ended in another state."}, "notes": ["A learned potential took the relaxation's first steps, and DFT finished it. No distortion of lower symmetry was looked for, except any that an order of spins or orbitals brings, so the crystal may be unstable against one.", "The values with spin–orbit coupling rest on a further run, with no atom moved. All the others leave it out. In our tests on four compounds of Pb, formation energies lay 0.12 eV per atom below measured enthalpies on average without the coupling, and 0.03 below with it.", "The hull is built from a list of measured and predicted phases of these elements, in the same method. Most of those were relaxed by a learned potential and then loosely by DFT, which in a few left the potential's cell as it was.", "In our tests the cohesive energies of 22 transition metals missed by 0.4 eV per atom on average, and a compound carries its elements' errors in proportion.", "Without spin–orbit coupling, which lowers free atoms of Tl, Pb, Bi and Po, the cohesive energy is too high.", "A label such as Ag1 counts that element's sites, in the structure's order.", "The formation energy is relative to fcc Ag, rhombohedral Bi and F₂ molecules.", "r²SCAN puts Cu's and Ag's filled d levels too high, so such a compound's gap is typically 1 to 2 eV too narrow, and can close."], "values": {"formation_energy_eV_per_atom": -1.577, "energy_above_hull_meV_per_atom": 1, "cohesive_energy_eV_per_atom": 3.27, "band_gap_eV": 2.1, "gap_is_direct": false, "least_direct_gap_eV": 2.22, "density_g_per_cm3": 7.62, "volume_Å3_per_atom": 14.02, "magnetic_order": "none", "formation_energy_with_spin_orbit_eV_per_atom": -1.53, "band_gap_with_spin_orbit_eV": 2.07, "least_direct_gap_with_spin_orbit_eV": 2.19, "dimensions_of_bonding": 3, "is_polar": false, "nearest_neighbours_Å": {"Bi–F": 2.33, "Ag–F": 2.38}, "neighbours": {"Ag1": "8 F (4 at 2.38 and 4 at 2.91 Å) and 4 Ag at 3.15 Å", "Ag2": "8 F at 2.43 to 2.99 Å and 3 Ag (2 at 3.03 and 1 at 3.15 Å)", "Bi": "8 F (4 at 2.33 and 4 at 2.38 Å) [BiF₈ triangular dodecahedron]", "F1": "4 Ag at 2.38 to 2.69 Å and 1 Bi at 2.38 Å", "F2": "1 Bi at 2.33 Å and 5 Ag at 2.46 to 2.91 Å"}, "shortest_distances_of_other_pairs_Å": {"Ag–Bi": 3.55}, "lowest_mixture_of_other_formulas": [{"formula": "AgF", "space_group": "P6_3/mmc", "share_of_atoms": 0.679, "formation_energy_eV_per_atom": -1.159, "structure_is_from": "our own calculations"}, {"formula": "AgBi4F13", "space_group": "I-4", "share_of_atoms": 0.321, "formation_energy_eV_per_atom": -2.462, "structure_is_by_analogy": true}], "energy_above_that_mixture_meV_per_atom": 1}, "structure": {"cell": {"a": 7.301, "c": 7.365}, "sites": [["Ag", "2a", 0, 0, 0], ["Ag", "8g", 0.0927, 0.2504, 0.6635], ["Bi", "2c", 0, 0.5, 0.25], ["F", "8g", 0.0478, 0.3214, 0.9834], ["F", "8g", 0.0706, 0.2009, 0.3345]], "relaxed_in": "r²SCAN", "before_relaxation": {"source": "a guess, made by putting other elements into another crystal's structure, and relaxing or resizing it with learned potentials", "space_group": "I-4", "cell": {"a": 7.315, "c": 7.332}, "sites": [["Ag", "2a", 0, 0, 0], ["Ag", "8g", 0.097, 0.252, 0.6615], ["Bi", "2c", 0, 0.5, 0.25], ["F", "8g", 0.0532, 0.3228, 0.9831], ["F", "8g", 0.0714, 0.2002, 0.3321]]}}, "notes_on_the_results": {"notes": ["Through its 8 F, Ag1 shares faces with 8 Ag, edges with 4 Bi, and corners with 8 Ag. Through its 8 F, Ag2 shares faces with 6 Ag and 2 Bi, edges with 4 Ag, and corners with 6 Ag and 2 Bi. Through its 8 F, Bi shares faces with 8 Ag, edges with 4 Ag, and corners with 8 Ag.", "The AgF in the mixture lies 20 meV per atom below a measured form, which is in space group Fm-3m (COD 9008598).", "Another structure of this formula, one from Alexandria in space group I-4m2, lies 6 meV per atom above the crystal.", "The relaxed crystal is itself among the listed phases, one built by analogy with a form of TlAg₅F₈.", "No moments survive from a start with parallel spins.", "The band gap is indirect, from the zone-boundary point k = (0.5, 0.5, 0.5) to Γ. The least direct gap lies at Γ. Here k is in the reciprocal axes of the conventional cell."]}, "run_times": {"relaxation_and_ground_state": ["The learned potential PET-MAD, first guess at the structure, which DFT may not use (14 atoms): 10 s on 4 vCPUs (Intel Xeon).", "r²SCAN single point, 3 runs (14 atoms): from 6 s (3×3×3 k-mesh) to 16 s (4×4×4 k-mesh, spin-polarised) on 4 vCPUs (AMD EPYC), summing to 37 s.", "r²SCAN relaxation (14 atoms, 4×4×4 k-mesh, 6 steps): 22 s on 4 vCPUs (AMD EPYC).", "r²SCAN single point with band energies, 2 runs (14 atoms, 4×4×4 k-mesh): 14 s (bands at 22 k-points) and 18 s (bands at 43 k-points) on 4 vCPUs (AMD EPYC).", "r²SCAN+SOC single point with band energies (14 atoms, 3×3×3 k-mesh, bands at 11 k-points): 10 s on 16 vCPUs (AMD EPYC).", "Together these used 9.4 vCPU-minutes."]}}